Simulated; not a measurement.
{"formula": "CsLiMoBr6", "space_group": "C2", "property": "refractive index and optical absorption", "method": {"name": "r²SCAN+U+rVV10 by independent particles, moved to HSE06's gap, without excitons, local fields, phonons or spin–orbit coupling", "program": "dft", "known_error": "We have no test on magnets, and in our tests on 54 other crystals with direct gaps over 1.2 eV, it missed the refractive index measured below the gap by 3% on average."}, "notes": ["In a magnet one shift for all transitions is crude, and those within an ion's own shell, which colour many such crystals, are missing.", "The onsets share the error of HSE06's gap. In our one test on a magnet of a 4d or 5d metal HSE06's gap was about 2 eV wider than the measured one, and in 44 magnetic insulators of 3d metals it missed by 0.7 eV on average.", "Coordinates of k are in the reciprocal axes of the conventional cell.", "The remaining notes are on the crystal's structure and ground state.", "r²SCAN+U+rVV10 can choose the wrong magnetic order, or give one to a crystal that really has none.", "With a U, an order of the d orbitals can distort a crystal far more than it really does."], "caution": "The crystal's structure or ground state is in some doubt; see the notes after the results.", "values": {"refractive_index_at_long_wavelengths": 1.97, "electronic_permittivity": 3.9, "refractive_index_at_589_nm": 2.02, "refractive_index_at_589_nm_by_polarisation": {"at 30° from a": 1.89, "along b": 1.98, "at 31° from c": 2.19}, "birefringence_at_long_wavelengths": 0.14, "birefringence_at_589_nm": 0.296, "abbe_number": null, "onset_of_direct_absorption_at_1_per_μm_eV": 1.42, "onset_above_band_gap_eV": 0.11, "onset_of_direct_absorption_at_10_per_μm_eV": 2.47, "direct_absorption_at_589_nm_per_μm": 2.5, "efficiency_of_an_ideal_solar_cell_0.5_μm_thick_by_direct_absorption_percent": 29.3}, "structure": {"cell": {"a": 6.815, "b": 11.609, "c": 8.117, "beta": 91.17}, "sites": [["Cs", "2a", 0, 0, 0], ["Li", "2b", 0, 0.6744, 0.5], ["Mo", "2b", 0, 0.3313, 0.5], ["Br", "4c", 0.1402, 0.4952, 0.6792], ["Br", "4c", 0.1753, 0.1871, 0.6828], ["Br", "4c", 0.1965, 0.8232, 0.687]], "relaxed_in": "r²SCAN+U+rVV10 (U = 2.7 eV on Mo)", "starting_structure": "a calculated one from the Alexandria database"}, "ground_state": {"method": "r²SCAN+U+rVV10", "program": "dft", "energy_above_hull_meV_per_atom": 94, "magnetic_order": "ferromagnetic", "kind_of_order_is_decided_in_this_method": false}, "notes_on_the_results": {"notes": ["Every transition is moved up by 0.41 eV, which makes the least direct gap 1.31 eV, as in HSE06. That is also its band gap.", "The transition across r²SCAN+U+rVV10's least direct gap, at the zone-boundary point k = (0, 1, 0), is weak: its Kane energy 2|p|²/m is 0.03 eV, as a mean over polarisations. No transition at that point up to 3.0 eV higher has a mean Kane energy of 1 eV.", "Some polarisation reaches 1 per μm at 1.35 eV, and at 1.69 eV all of them do, a spread of 0.35 eV. The first polarisation lies along a and the last at 23° from c, 64° apart.", "Up to 8 eV, the mean ε₂, smoothed by 0.1 eV, has 5 peaks, of which the lowest in energy and the most prominent are 1.3 at 1.7 eV, 1.4 at 2.5 eV, 3.7 at 4.8 eV and 2.6 at 5.8 eV.", "Light of 589 nm lies above the direct gap, so the index there is the real part of a complex one, which we haven't tested and which can change fast with the wavelength. The mean index doesn't rise from 656 nm to 486, where it is 1.85 and 1.76, so it has no Abbe number.", "Sunlight (AM1.5G) offers 35.7 mA/cm² above the band gap of 1.31 eV, of which a film 500 nm thick on a mirror, with no reflection at its front, absorbs 31.6. With only the radiative loss of a perfect absorber with that gap, a film's efficiency would be 29.3%.", "The remaining notes are on the crystal's structure and ground state.", "The crystal's relaxation began in space group P312 with 9 atoms in the primitive cell, and didn't keep that symmetry.", "The magnetic order is undecided, since the lowest states are too close to rank with confidence.", "The gap depends on the order: in r²SCAN+U+rVV10 and on the same k-points, another state, with opposed spins and no net moment, has a gap that is 0.08 eV wider.", "The gap in r²SCAN+U+rVV10 may be too narrow, but a U on Mo or W can also open a gap in a crystal that is really a metal."]}, "run_times": {"this_property": ["HSE06 single point with band energies, 2 runs (9 atoms, 3×3×3 k-mesh, bands at 8 k-points, spin-polarised): 47 to 52 s each on 16 vCPUs (Intel Xeon).", "PBEsol+U single point, 2 runs (9 atoms, 12 k-points, spin-polarised): 7 to 13 s each on 4 vCPUs (Intel Xeon).", "PBEsol+U search for the lowest filling of the orbitals (9 atoms, 12 k-points, spin-polarised, light settings): 63 s on 4 vCPUs (Intel Xeon).", "r²SCAN+U+rVV10 single point with independent-particle optics (9 atoms, 144 k-points, 36-point k-mesh for the optics, 95 bands, k·p interpolation between the k-points, spin-polarised): 51 s on 16 vCPUs (Intel Xeon).", "r²SCAN+U+rVV10 single point with independent-particle optics (9 atoms, 144 k-points, 1 k-point for the optics, 21 empty bands, spin-polarised): 49 s on 16 vCPUs (Intel Xeon).", "Together these used 59 vCPU-minutes."]}}